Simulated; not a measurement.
{"formula": "ScFe2B2", "space_group": "I4/mmm", "property": "magnetic ground state among collinear orders", "method": {"name": "r²SCAN", "program": "dft", "known_error": "On metals of V to Ni other than oxides and halides in our tests, it told rightly whether a magnet has a net moment or is an antiferromagnet in 82 of 96, made strong magnets' net moments 14% too large on average, and gave moments to 13 of 22 that have no magnetic order. Its competing phases and elements may have used any of our builds. Put on one zero, their energies agreed within 0.13 meV per atom in nine of ten, but about one magnetic run in fifty ended in another state."}, "notes": ["The moments are spins alone, and a site's is that within a sphere whose radius is about 0.4 of its atom's shortest bond.", "The polarisation is averaged over about 0.1 eV.", "Moments that are too large can reverse the polarisation's sign, as they do in iron.", "r²SCAN puts the magnetic metals Cr, Fe and Co too low in energy beside many of their compounds, so one that has been made can seem unstable, most of all where that element is among its competing phases.", "In our tests r²SCAN made most magnetic metals' net moments too large, a few by over half. A weak moment can be several times too large, and even a large one may not be real."], "caution": "Some of these results are doubtful; see the notes after them.", "structure": {"cell": {"a": 3.377, "c": 9.128}, "sites": [["Sc", "2a", 0, 0, 0], ["Fe", "4d", 0, 0.5, 0.25], ["B", "4e", 0, 0, 0.3994]], "relaxed_in": "r²SCAN", "starting_structure": "a calculated one from the Open Quantum Materials Database"}, "values": {"magnetic_order": "ferromagnetic", "kind_of_order_is_decided_in_this_method": false, "net_moment_μB_per_formula_unit": 3.43, "magnetisation_T": 0.77, "site_moments_μB": {"Sc": -0.08, "Fe": 1.91, "B": -0.09}, "spin_polarisation_at_fermi_level_percent": 32, "list_of_orders": [{"order": "parallel spins", "energy_meV_per_magnetic_atom": 0}, {"order": "spins opposed in none of the Fe–Fe pairs at 2.39 Å and all at 4.57 Å", "energy_meV_per_magnetic_atom": 4.5}, {"order": "spins opposed in 1/4 of the Fe–Fe pairs at 2.39 Å and none at 4.57 Å", "energy_meV_per_magnetic_atom": 115}, {"order": "spins opposed in half of the Fe–Fe pairs at 2.39 Å and half at 4.57 Å", "energy_meV_per_magnetic_atom": 156}, {"order": "spins opposed in all of the Fe–Fe pairs at 2.39 Å and all at 4.57 Å", "energy_meV_per_magnetic_atom": 365}]}, "ground_state": {"method": "r²SCAN", "program": "dft", "energy_above_hull_meV_per_atom": 61}, "notes_on_the_results": {"notes": ["By their coarse meshes of k-points, the list's energies can be several meV off.", "The magnetic order is undecided, since the lowest states are too close to rank with confidence. One of them has opposed spins and no net moment, and the values are for another.", "This is the lowest state found from 15 collinear starts. The list's distances and energies, per Fe, are from rougher runs with fewer k-points, on the structure relaxed from parallel spins. With the two compared states relaxed and with the full k-points, the best other state lies 2.7 meV per Fe higher. The list leaves out further states, from +192 up."]}}